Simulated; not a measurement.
{"formula": "Ag3F8", "space_group": "P2_1/c", "property": "surface energy and band edges", "of": {"face": "(1 1 -1)", "termination": "half a plane of F, with F at 0.26 Å, Ag at 0.75 Å, half a plane of F at 1.08 Å and F at 1.53 Å beneath it as cut"}, "method": {"name": "r²SCAN on a slab", "program": "dft", "known_error": "Magnets with a gap are untested, and on ten faces of other crystals ionisation energies were on average 0.8 eV too low in r²SCAN and 0.4 eV off in HSE06, and up to 1.7 and 1.1 too low."}, "notes": ["The slab was started in the crystal's magnetic order, and no other was tried at the face.", "The band edges are the crystal's own, and leave out the face's states in the gap.", "The moments are sizes, for each element's outermost atoms, however deep those lie. Each is within a sphere whose radius is about 0.4 of its atom's shortest bond, so a change in that bond at the face changes the value by that alone.", "The cut isn't flat, but goes round some atoms.", "The cut breaks 3.0 Ag–F (2.47 Å) bonds per nm², besides 3.0 Ag–F (2.69 Å) contacts, for the two new faces together.", "The slab's atoms weren't shaken in DFT, so any distortion that orders the orbitals at the face may have been missed. In our tests with a U on six faces whose ions have a choice of orbitals, shaking lowered two surface energies, by 12 and 23%.", "The slab is bare and stoichiometric. A learned potential (PET-OMat) chose its cut and starting positions, from which r²SCAN relaxed it, with its middle held. A reconstruction may have been missed.", "The remaining notes are on the crystal's structure and ground state.", "r²SCAN can choose the wrong magnetic order, or give one to a crystal that really has none."], "caution": "The crystal's structure or ground state is in some doubt; see the notes after the results.", "structure": {"cell": {"a": 4.952, "b": 11.155, "c": 6.961, "beta": 128.99}, "sites": [["Ag", "2a", 0, 0, 0], ["Ag", "4e", 0.2506, 0.1855, 0.5218], ["F", "4e", 0.0522, 0.7183, 0.7695], ["F", "4e", 0.0894, 0.0347, 0.3373], ["F", "4e", 0.4173, 0.1679, 0.208], ["F", "4e", 0.4621, 0.5928, 0.6711]], "relaxed_in": "r²SCAN", "starting_structure": "a measured one from the Crystallography Open Database", "slab": {"atoms": 220, "thickness_A": 22.5, "surface_cell": {"a": 10.88, "b": 12.21, "gamma": 92.4}}}, "values": {"surface_energy_J_per_m2": 0.23, "ionisation_energy_eV": 8.95, "electron_affinity_eV": 8.12, "gap_at_face_eV": 0.67, "filled_surface_states_above_valence_top_eV": 0.17, "tensile_surface_stress_averaged_over_directions_N_per_m": 0.0, "outer_atoms_move_out_from_slab_middle_A": {"F": -0.07}, "moment_within_spheres_of_topmost_atoms_μB": {"Ag": 0.0}, "their_moment_within_spheres_in_the_crystal_μB": {"Ag": 0.0}}, "ground_state": {"method": "r²SCAN", "program": "dft", "energy_above_hull_meV_per_atom": 0, "magnetic_order": "antiferromagnetic", "kind_of_order_is_decided_in_this_method": false}, "notes_on_the_results": {"notes": ["HSE06 wasn't run on this slab, and so gives no band edges, but it gives the crystal a gap of 2.49 eV.", "The remaining notes are on the crystal's structure and ground state.", "The magnetic order is undecided, since the lowest states are too close to rank with confidence.", "The gap depends on the order: in r²SCAN and on the same k-points, another state, with a net moment of 1.0 μB per formula unit, has a gap that is 0.11 eV narrower.", "Without a U, the gap in r²SCAN of a compound with moments on an open d shell can be several times too narrow."]}, "run_times": {"this_property": ["The learned potential PET-OMat, first guess at the structure, which DFT may not use (44 atoms): 13 s on 4 vCPUs (AMD EPYC).", "The learned potential PET-OMat, screening and relaxations of candidate slabs, 5 runs: from 10 s (at most 96 atoms) to 14 min (at most 194 atoms, 10 faces) on 16 vCPUs, summing to 23 min.", "r²SCAN relaxation in a fixed cell, 5 runs (spin-polarised, cell with vacuum): from 5.8 min (88 atoms, 15 k-points, 8 steps) to 25 min (132 atoms, 15 k-points, 17 steps) on 16 vCPUs (AMD EPYC), summing to 54 min.", "r²SCAN relaxation in a fixed cell, 3 runs (220 atoms, 6 k-points, spin-polarised, cell with vacuum): from 7.4 min (5 steps) to 11 min (9 steps) on 32 vCPUs (AMD EPYC), summing to 28 min.", "r²SCAN single point, 11 runs (spin-polarised): from 43 s (44 atoms, 63 k-points) to 15 min (220 atoms, 9 k-points, cell with vacuum) on 16 vCPUs (AMD EPYC), summing to 49 min.", "r²SCAN single point (220 atoms, 9 k-points, spin-polarised, cell with vacuum): 6.9 min on 32 vCPUs (AMD EPYC).", "r²SCAN single point with band energies (220 atoms, 9 k-points, bands at 14 k-points, spin-polarised, cell with vacuum): 16 min on 32 vCPUs (AMD EPYC).", "r²SCAN single point with band energies, 5 runs (spin-polarised): from 17 s (44 atoms, 12 k-points, bands at 1 k-point) to 24 min (220 atoms, 9 k-points, bands at 14 k-points, cell with vacuum) on 16 vCPUs (AMD EPYC), summing to 54 min.", "HSE06 single point with band energies (44 atoms, 12 k-points, bands at 3 k-points, spin-polarised): 2.2 min on 32 vCPUs (AMD EPYC).", "HSE06 single point (88 atoms, 8 k-points, spin-polarised, cell with vacuum): 23 min on 16 vCPUs (AMD EPYC).", "Together these used 83 vCPU-hours.", "These runs were for 4 cuts of its faces together."]}}